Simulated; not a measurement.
{"formula": "MgPdCuGe", "space_group": "F-43m", "property": "optical response and colour of a metal", "method": {"name": "r²SCAN", "program": "dft", "known_error": "In our tests on 21 metals, its reflectance near 633 nm missed the measured one by 4 percentage points in the median, but by 19 to 28 in copper, TiN and AuAl₂, and in an earlier test by 38 in VN."}, "notes": ["The spectrum is that of independent particles, without local fields or spin–orbit coupling. The free electrons' damping isn't calculated, but taken as 0.1 eV. The transitions between bands are smeared by 0.1 eV, and their lifetimes, which would smooth peaks and dips, are left out.", "A reflectance is a flat surface's at normal incidence, and the colour is that of its mirror reflection in daylight. They and ε are means over polarisations. The film is free-standing and has that mean ε, and the sunlight is AM1.5G. The sphere is far smaller than the wavelength, and a value for a range is a mean over photon energy. The dip is the lowest clear local minimum from 390 to 750 nm, and its place is only rough.", "r²SCAN puts the filled d bands of Cu too high, so any transitions from them begin too low, in a true metal by some tenths of an eV.", "The lowest plasmon is taken as the first energy at which ε₁ rises through zero with an ε₂ under 2, or under 5 if that zero is sharp. The strongest peak of energy loss can lie far higher. Over 8 eV ε₁ often grazes zero, so the plasmon can be many eV wide, and another zero could have counted. Its energy hasn't been tested against measurement."], "values": {"unscreened_plasma_energy_of_free_electrons_eV": 6.73, "lowest_plasmon_eV": 16.0, "interband_onset_eV": null, "reflectance_percent": {"450 nm": 52, "550 nm": 47, "633 nm": 39, "650 nm": 37}, "permittivity_at_633_nm": {"ε1": 6.2, "ε2": 12}, "dip_in_reflectance": {"wavelength_nm": 710, "reflectance_percent": 28}, "interband_ε2": {"0.5 eV": 43, "0.75 eV": 22, "1 eV": 10, "1.25 eV": 5.5, "1.5 eV": 3.3, "2 eV": 12, "3 eV": 15, "5 eV": 7.3}, "colour_CIELAB": {"L*": 74, "a*": -5, "b*": -6, "C*": 7}, "sunlight_absorbed_by_an_opaque_piece_percent": 37, "daylight_through_a_10_nm_film_percent": 28, "absorption_of_a_small_sphere_in_water_um2_per_um3": {"400 to 700 nm": 14, "700 to 1350 nm": 11}, "mean_interband_ε2_from_800_to_2500_nm": 15}, "structure": {"cell": {"a": 6.165}, "sites": [["Mg", "4a", 0, 0, 0], ["Pd", "4c", 0.25, 0.25, 0.25], ["Cu", "4d", 0.75, 0.75, 0.75], ["Ge", "4b", 0.5, 0.5, 0.5]], "relaxed_in": "r²SCAN", "starting_structure": "a calculated one from the Open Quantum Materials Database"}, "ground_state": {"method": "r²SCAN", "program": "dft", "energy_above_hull_meV_per_atom": 100, "magnetic_order": "none"}, "notes_on_the_results": {"notes": ["The mean ε₁ first rises through zero at 1.70 eV, but with an ε₂ of 5.1 that is too damped to count as a plasmon. The lowest zero that is sharp, or has little loss, is the plasmon at 16.00 eV.", "Up to 8 eV, the mean ε₂ of the transitions between bands has local peaks of 44 at 0.5 eV, 18 at 2.5 eV and 7.8 at 6.4 eV. It is already over 1 at 0.3 eV, the lowest energy that is looked at, so no onset is given. A clear window, in which it stays under 1 just above the plasmon, is looked for only where the plasmon lies under 5 eV.", "Between 0.5 and 5 eV, a small sphere of it in water absorbs with its most prominent peak at 1.62 eV, where its cross-section for each volume is 39 μm² per μm³ and ε is −3.6 + 4.5i. By 5 eV that cross-section has risen further, to 64. The sphere's plasmon needs ε₁ near −3.5 and a small ε₂."]}, "run_times": {"this_property": ["r²SCAN single point with independent-particle optics (4 atoms, 1,024 k-points, 55 bands, k·p interpolation between the k-points): 35 s on 4 vCPUs (Intel Xeon)."]}}